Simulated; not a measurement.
{"formula": "CaPtSi", "space_group": "P2_13", "property": "vacancy", "of": {"defect": "Si vacancy", "charge": 0}, "method": {"name": "r²SCAN supercell, relaxed in a fixed cell", "program": "dft", "known_error": "In 25 pure metals the vacancy's energy was 0.3 eV from the measured one on average and up to 1.1 eV off; no alloy or metallic compound was checked, and of magnetic compounds only two oxides, whose O vacancies were 0.3 and 0.9 eV too high."}, "notes": ["It is in a supercell of 48 atoms that repeats every 11.0 Å.", "In the compound the chemical potential of Si is at most its element's, and wherever it is lower, the vacancy costs less by as much.", "The values leave out spin–orbit coupling."], "caution": "Some of these results are doubtful; see the notes after them.", "values": {"formation_energy_with_its_atom_put_in_its_element_eV": 1.99, "the_same_with_no_atom_moved_eV": 3.17, "element_as": "Si (space group Fd-3m)", "change_of_net_moment_muB": 0.0}, "structure": {"cell": {"a": 6.345}, "sites": [["Ca", "4a", 0.124, 0.124, 0.124], ["Pt", "4a", 0.8295, 0.8295, 0.8295], ["Si", "4a", 0.4172, 0.4172, 0.4172]], "relaxed_in": "r²SCAN", "starting_structure": "a calculated one from the Materials Project"}, "ground_state": {"method": "r²SCAN", "program": "dft", "energy_above_hull_meV_per_atom": 0, "magnetic_order": "none"}, "notes_on_the_results": {"notes": ["The energy with no atom moved is rough, since it adds the gain by relaxing as found on the relaxation's coarser k-points.", "Relaxing moves the nearest atoms: 3 Pt by 0.64 Å inwards. The distances that shorten by 0.4 Å or more, to under 3.6 Å, are 3 Pt–Pt from 3.97 to 2.84 Å and 3 Si–Si from 3.96 to 3.45 Å.", "The final run's finer k-points raised the vacancy's energy by 0.13 eV, which is included. One Ca lies 6.1 Å away, about as far as the supercell reaches, yet its bond to one Pt, which is 5.1 Å from the defect, goes from 3.72 to 3.89 Å. So the distortion may be that of the defect and its copies together, and a lone one's may differ. A learned potential (PET-OMat) gave DFT its first guess, and found no other low minimum by pushing the atoms around this vacancy. From the undistorted crystal, DFT reached the same energy.", "The remaining notes are on the crystal's structure and ground state.", "Only estimates put some other structures of this formula higher, so one may still be lower. They rest partly on a stored DFT result in the DFT code's r²SCAN+rVV10, shifted by a fit to the scale of the DFT code's r²SCAN, and partly on a structure that a learned potential relaxed, and DFT didn't."]}, "run_times": {"this_property": ["The learned potential PET-OMat, relaxations of a supercell with a vacancy (47 atoms, 1 defect position): 75 s on 16 vCPUs (AMD EPYC).", "r²SCAN relaxation in a fixed cell, 3 runs (3×3×3 k-mesh): from 26 s (47 atoms, 4 steps) to 50 s (47 atoms, 8 steps) on 16 vCPUs (AMD EPYC), summing to 1.8 min.", "r²SCAN single point, 7 runs: from 13 s (12 atoms, 864 k-points) to 99 s (47 atoms, 6×6×6 k-mesh) on 16 vCPUs, summing to 5.2 min.", "r²SCAN single point (12 atoms, 108 k-points): 11 s on 4 vCPUs (AMD EPYC).", "Together these used 2.2 vCPU-hours.", "Its runs, timed or not, include those on the perfect crystal, but not any shared ones behind its element's energy."]}}